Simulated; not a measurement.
{"formula": "Li4Ca2MgSi2N6", "space_group": "C2/m", "property": "surface energy and band edges", "of": {"face": "(2 0 -1)", "termination": "Li2Si, with 2 N at 0.51 Å beneath it as cut"}, "method": {"name": "r²SCAN on a slab, with HSE06 for the band edges that are marked so", "program": "dft", "known_error": "In our tests on ten faces, ionisation energies were on average 0.4 eV off in HSE06 and 0.8 in r²SCAN, and up to 1.1 and 1.7 too low (MgO), and seven faces' affinities 0.3 and 0.4 eV off on average, and up to 0.9 and 1.2; the surface energy is untested."}, "notes": ["The band edges are the crystal's own, and leave out the face's states in the gap.", "The cut breaks 6.7 Ca–N (2.48 Å), 6.7 Li–N (2.18 Å) and 3.4 Si–N (1.82 Å) bonds per nm², besides 3.4 Mg–N (2.94 Å) contacts, for the two new faces together.", "The slab is bare and stoichiometric. A learned potential (PET-OMat) chose its cut and starting positions, from which r²SCAN relaxed it, with its middle held. A reconstruction may have been missed.", "The remaining notes are on the crystal's structure and ground state.", "The gap in r²SCAN is typically 20 to 30% too narrow, by our tests."], "caution": "Some of these results are doubtful; see the notes after them.", "values": {"surface_energy_J_per_m2": 0.81, "ionisation_energy_eV": 3.33, "electron_affinity_eV": -0.47, "ionisation_energy_hse06_eV": 3.78, "electron_affinity_hse06_eV": -0.81, "gap_at_face_eV": 2.35, "empty_surface_states_below_conduction_bottom_eV": 1.45, "tensile_surface_stress_averaged_over_directions_N_per_m": 1.4, "outer_atoms_move_out_from_slab_middle_A": {"Si": -0.44, "Li": -0.07}}, "structure": {"cell": {"a": 5.876, "b": 9.774, "c": 5.597, "beta": 94.88}, "sites": [["Li", "8j", 0.1611, 0.1711, 0.6244], ["Ca", "4g", 0, 0.3221, 0], ["Mg", "2a", 0, 0, 0], ["Si", "4i", 0.3213, 0, 0.3674], ["N", "4i", 0.378, 0, 0.6873], ["N", "8j", 0.1776, 0.1442, 0.2521]], "relaxed_in": "r²SCAN", "starting_structure": "a calculated one from the Materials Project", "slab": {"atoms": 90, "thickness_A": 16.1, "surface_cell": {"a": 7.81, "b": 7.81, "gamma": 77.4}}}, "ground_state": {"method": "r²SCAN", "program": "dft", "energy_above_hull_meV_per_atom": 0, "magnetic_order": "none"}, "notes_on_the_results": {"notes": ["The lowest of the face's empty states lies only 0.98 eV under the vacuum level, and so may reach well outside the face."]}, "run_times": {"this_property": ["The learned potential PET-OMat, first guess at the structure, which DFT may not use (15 atoms): 10 s on 4 vCPUs (AMD EPYC).", "The learned potential PET-OMat, screening and relaxations of candidate slabs, 3 runs (at most 128 atoms): from 94 s (1 face) to 11 min (14 faces) on 16 vCPUs, summing to 15 min.", "r²SCAN relaxation in a fixed cell, 6 runs (9 k-points, cell with vacuum): from 10 s (30 atoms, 6 steps) to 36 s (90 atoms, 7 steps) on 16 vCPUs (AMD EPYC), summing to 2.3 min.", "r²SCAN single point, 6 runs (cell with vacuum): from 11 s (45 atoms, 6 k-points) to 22 s (75 atoms, 12 k-points) on 16 vCPUs (AMD EPYC), summing to 92 s.", "r²SCAN single point, 6 runs: from 7 s (15 atoms, 81 k-points) to 20 s (60 atoms, 4 k-points, cell with vacuum) on 4 vCPUs (AMD EPYC), summing to 74 s.", "r²SCAN single point with band energies, 3 runs (cell with vacuum): from 22 s (45 atoms, 16 k-points, bands at 24 k-points) to 97 s (75 atoms, 12 k-points, bands at 29 k-points) on 16 vCPUs, summing to 2.6 min.", "r²SCAN single point with band energies, 2 runs (15 atoms, bands at 1 k-point): 7 s (36 k-points) and 8 s (60 k-points) on 4 vCPUs (AMD EPYC).", "HSE06 single point with band energies (15 atoms, 36 k-points, bands at 5 k-points): 14 s on 16 vCPUs (AMD EPYC).", "HSE06 single point, 3 runs (cell with vacuum): from 26 s (30 atoms, 9 k-points) to 48 s (60 atoms, 4 k-points) on 16 vCPUs, summing to 2.0 min.", "Together these used 6.4 vCPU-hours.", "These runs were for 3 cuts of its faces together."]}}